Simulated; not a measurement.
{"formula": "C14H10Br2CuN4", "space_group": "P2_1/c", "property": "effective masses", "method": {"name": "r²SCAN+rVV10 without spin–orbit coupling or phonons, as the bare bands' conductivity masses, averaged over each edge's carriers at 300 K", "program": "The DFT code and BoltzTraP2 26.3.1"}, "notes": ["A carrier's mass is the harmonic mean over directions.", "The distance to the next band is the least at one k-point, among the states within 0.1 eV of the edge.", "The moments are held in their order, which a real crystal may have lost at 300 K. Another order, even of nearly the same energy, can halve or double a heavy mass.", "Values are capped at 50 mₑ. A heavier mass is only rough, and the interpolation's noise can make it far too light.", "The remaining notes are on the crystal's structure and ground state.", "Without a U, the gap in r²SCAN+rVV10 of a compound with moments on an open d shell can be several times too narrow.", "r²SCAN+rVV10 can choose the wrong magnetic order, or give one to a crystal that really has none."], "caution": "Some of these results are doubtful; see the notes after them.", "values": {"electron_mass_mₑ": 41, "electron_masses_by_direction_mₑ": {"at 11° from [101]": 27, "along b": 34, "at 23° from a": "over 50"}, "electron_density_of_states_mass_mₑ": 13, "effective_density_of_conduction_states_at_300_K_per_cm3": 1.1e+21, "distance_to_the_next_conduction_band_of_its_spin_eV": 0.0, "hole_mass_mₑ": 11, "hole_masses_by_direction_mₑ": {"at 19° from the normal to the bc plane": 7.0, "along b": 13, "at 19° from c": 16}, "hole_density_of_states_mass_mₑ": 6.6, "effective_density_of_valence_states_at_300_K_per_cm3": 4.3e+20, "distance_to_the_next_valence_band_of_its_spin_eV": 0.0}, "structure": {"cell": {"a": 4.015, "b": 12.493, "c": 13.419, "beta": 94.21}, "sites": [["Cu", "2a", 0, 0, 0], ["C", "4e", 0.0638, 0.2275, 0.7801], ["C", "4e", 0.06, 0.6776, 0.183], ["C", "4e", 0.1433, 0.7227, 0.5381], ["C", "4e", 0.1797, 0.6793, 0.0884], ["C", "4e", 0.3386, 0.5874, 0.0429], ["C", "4e", 0.4005, 0.5869, 0.9414], ["C", "4e", 0.4416, 0.0016, 0.6009], ["N", "4e", 0.024, 0.6353, 0.579], ["N", "4e", 0.075, 0.1349, 0.8291], ["H", "4e", 0.0576, 0.6061, 0.2285], ["H", "4e", 0.1602, 0.2256, 0.7067], ["H", "4e", 0.2201, 0.7109, 0.4634], ["H", "4e", 0.3214, 0.6534, 0.8935], ["H", "4e", 0.406, 0.0037, 0.6803], ["Br", "4e", 0.4049, 0.0806, 0.1209]], "relaxed_in": "r²SCAN+rVV10", "starting_structure": "a measured one from the Crystallography Open Database"}, "ground_state": {"method": "r²SCAN+rVV10", "program": "dft", "energy_above_hull_meV_per_atom": 308, "magnetic_order": "antiferromagnetic"}, "notes_on_the_results": {"notes": ["Electrons: 27.3 mₑ at 11° from [101], 34.1 along b and 140 at 23° from a, with a harmonic mean of 41.0. Their density-of-states mass, with all bands and valleys, is 12.8 mₑ. At the edge's own wavevector, the next band of its spin lies 0.05 eV higher. Among the states within 0.1 eV of the edge, that vertical distance falls to zero.", "The gap of these bands, 1.23 eV, is well under HSE06's, 2.76, but HSE06 can overstate the gaps of such compounds, so either may be the nearer.", "The magnetic cell is twice as large as the crystal's primitive cell. That folds the bands, so the next band can be the same one, brought from another wavevector.", "A check of the slopes at some points suggests that the interpolation makes the holes about 8% too heavy."], "on_the_method": {"known_error": "We have no test on magnets or on bands as narrow as its electrons' and holes', whose masses depend strongly on the functional, and whose real carriers often hop as small polarons."}}, "run_times": {"this_property": ["r²SCAN+rVV10 single point with band energies, 8 runs (124 atoms, 32 k-points, spin-polarised): from 44 s (bands at 1 k-point) to 7.6 min (bands at 160 k-points) on 16 vCPUs (AMD EPYC), summing to 33 min.", "BoltzTraP2, band interpolation and Boltzmann transport (124 atoms, 16 bands, 98 irreducible k-points): 4 s on 4 vCPUs (AMD EPYC).", "Together these used 8.8 vCPU-hours."]}}